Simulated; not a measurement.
{"formula": "La3Mg2Sb3O14", "space_group": "R-3m", "property": "surface energy and band edges", "of": {"face": "(2 0 -2 5)", "terminations": ["O, with O at 0.20 Å, 2 La (out of La3MgO4) at 0.33 Å and O at 0.46 Å beneath it as cut", "LaMgO4 (out of La3MgO4), with 2 O at 0.48 Å beneath it as cut"]}, "method": {"name": "r²SCAN on a slab", "program": "dft"}, "notes": ["The cut isn't flat, but goes round some atoms.", "The cut breaks 7.5 La–O (2.38 to 2.63 Å), 5.8 Sb–O (1.94 to 2.01 Å) and 2.5 Mg–O (1.97 to 2.12 Å) bonds per nm², besides 1.7 Mg–O (2.63 Å) contacts, for the two new faces together.", "The slab's two sides differ, so its energy and stress are their means, and any pair of numbers is in the order of the terminations.", "The slab is bare and stoichiometric. A learned potential (PET-OMat) chose its cut.", "The values leave out spin–orbit coupling.", "The remaining notes are on the crystal's structure and ground state.", "The gap in r²SCAN is typically 20 to 30% too narrow, by our tests."], "caution": "Some of these results are doubtful; see the notes after them.", "values": {"mean_surface_energy_J_per_m2": null, "ionisation_energy_eV": null, "electron_affinity_eV": null}, "structure": {"cell": {"a": 7.497, "c": 17.744}, "sites": [["La", "9d", 0.5, 0, 0.5], ["Mg", "3a", 0, 0, 0], ["Mg", "3b", 0, 0, 0.5], ["Sb", "9e", 0.5, 0, 0], ["O", "6c", 0, 0, 0.111], ["O", "18h", 0.1327, 0.8673, 0.687], ["O", "18h", 0.1422, 0.8578, 0.4413]], "relaxed_in": "r²SCAN", "starting_structure": "a calculated one from the Open Quantum Materials Database", "slab": {"atoms": 176, "thickness_A": 19.2, "surface_cell": {"a": 7.5, "b": 16.46, "gamma": 103.2}}}, "ground_state": {"method": "r²SCAN", "program": "dft", "energy_above_hull_meV_per_atom": 7, "magnetic_order": "none"}, "notes_on_the_results": {"notes": ["As cut, the slab has an electric field inside, from a polar cut or from charge that passes between its sides, and it wasn't relaxed. Another termination of this face needn't have one. Such a field tilts a slab's levels, and makes its energy depend on its thickness. So its figures are unreliable, and none is given as a value.", "The remaining notes are on the crystal's structure and ground state.", "The crystal lies 7 meV per atom above another structure of this formula, one from our own calculations in space group Cm."], "on_the_method": {"known_error": "None applies, since it gives no value."}}, "run_times": {"this_property": ["The learned potential PET-OMat, first guess at the structure, which DFT may not use (22 atoms): 9 s on 4 vCPUs (AMD EPYC).", "The learned potential PET-OMat, screening and relaxations of candidate slabs, 6 runs (at most 128 atoms): from 2.3 min (1 face) to 18 min (12 faces) on 16 vCPUs (AMD EPYC), summing to 39 min.", "r²SCAN single point, 28 runs: from 7 s (44 atoms, 24 k-points) to 19 min (176 atoms, 32 k-points, cell with vacuum) on 16 vCPUs, summing to 2.4 h.", "r²SCAN single point, 4 runs (22 atoms): from 34 s (42 k-points) to 57 s (60 k-points) on 4 vCPUs (Intel Xeon), summing to 2.7 min.", "r²SCAN single point, 2 runs (176 atoms, 30 k-points, cell with vacuum): 5.0 to 11 min each on 32 vCPUs.", "r²SCAN relaxation in a fixed cell, 3 runs (cell with vacuum): from 3.5 min (110 atoms, 3 k-points, 18 steps) to 11 min (176 atoms, 15 k-points, 8 steps) on 16 vCPUs, summing to 18 min.", "r²SCAN single point with band energies (22 atoms, 3×3×3 k-mesh, bands at 1 k-point): 15 s on 4 vCPUs (Intel Xeon).", "HSE06 single point with band energies (22 atoms, 3×3×3 k-mesh, bands at 1 k-point): 19 s on 16 vCPUs (AMD EPYC).", "Together these used 62 vCPU-hours.", "These runs were for 10 cuts of its faces together."]}}